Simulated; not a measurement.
{"formula": "SrSn2Cl6·5H2O", "space_group": "C2/c", "property": "point defect", "of": {"defect": "Sr vacancy"}, "method": {"name": "r²SCAN+rVV10 supercell at one k-point, searched from several starting structures in PBEsol, corrected for its size, and set against HSE06's band edges", "program": "VASP 6.6.1, with our DFT code for the band edges and the permittivity, and pydefect 0.10.1 for the correction"}, "notes": ["Charges from +2 to −2 were calculated, in a supercell of 96 atoms whose images lie 10.6 Å apart. There, at one mean-value k-point, away from Γ, VASP relaxed 23 defect structures with PBEsol, and then, with r²SCAN+rVV10, the best at each charge that the defect held. A relaxation stops, often at its first step in the second functional, once it is predicted to gain under 4 meV more in the first or 8 meV in the second, and that gain is counted. One that runs out of steps may have up to 50 meV left. The size correction (after Kumagai and Oba) uses a static permittivity of 9.8 to 15.2 by axis.", "The remaining notes are on the crystal's structure and ground state.", "The gap in r²SCAN+rVV10 is typically 20 to 30% too narrow, by our tests."], "caution": "Some of these results are doubtful; see the notes after them.", "values": {"stable_charges": null, "transition_levels": null, "formation_energy_with_fermi_level_at_valence_band_top_eV": null, "formation_energy_with_fermi_level_in_mid_gap_eV": null}, "structure": {"cell": {"a": 14.737, "b": 11.898, "c": 8.95, "beta": 115.77}, "sites": [["Sr", "4e", 0, 0.0076, 0.25], ["Sn", "8f", 0.1331, 0.3954, 0.9806], ["O", "4e", 0, 0.218, 0.25], ["O", "8f", 0.0757, 0.0911, 0.5627], ["O", "8f", 0.1822, 0.0737, 0.3152], ["H", "8f", 0.0573, 0.2673, 0.2741], ["H", "8f", 0.0567, 0.1702, 0.5439], ["H", "8f", 0.1489, 0.0936, 0.6241], ["H", "8f", 0.1861, 0.117, 0.2259], ["H", "8f", 0.2226, 0.1152, 0.4157], ["Cl", "8f", 0.0576, 0.3668, 0.5935], ["Cl", "8f", 0.1416, 0.1739, 0.9634], ["Cl", "8f", 0.1909, 0.3592, 0.3004]], "relaxed_in": "r²SCAN+rVV10", "starting_structure": "a calculated one from the Materials Project"}, "ground_state": {"method": "r²SCAN+rVV10", "program": "our DFT code", "energy_above_hull_meV_per_atom": 2, "magnetic_order": "none"}, "notes_on_the_results": {"notes": ["The band edges are HSE06's, by our DFT code, 4.8 eV apart. Aligned by the mean electrostatic potential, HSE06's valence-band top lies 0.34 eV below r²SCAN+rVV10's, and its conduction-band bottom 0.26 eV above r²SCAN+rVV10's, whose gap is 4.22 eV with the supercell's settings. These values leave out spin–orbit coupling, which narrows the ground state's gap by 0.09 eV. Unless it is said below, a deep level stays put while those edges move, so its depth changes by that edge's shift.", "The defect's levels aren't settled, since at a charge of −2 a run didn't finish or didn't settle, and at a charge of 0 the whole cell rearranged.", "These further numbers aren't settled. A state at a charge of 0 isn't counted, since the whole cell rearranged. r²SCAN+rVV10 has only that state, and so no level. The formation energy in mid-gap is then 1.67 eV, under the conditions of growth that favour the defect most."], "on_the_method": {"known_error": "This sort of defect wasn't checked systematically, but donors' levels deeper than 0.1 eV were 0.4 eV from measured ones on average, and anion vacancies' 0.6 eV; formation energies were 0.5 eV off for Schottky and Frenkel pairs, nearly all in halides, and a like calculation of neutral oxygen vacancies was 0.8 eV off."}}, "run_times": {"this_property": ["Our DFT code, r²SCAN single point, 2 runs (48 atoms): 11 s (18 k-points) and 36 s (75 k-points) on 16 vCPUs.", "Our DFT code, r²SCAN single point with band energies, 3 runs (48 atoms, 18 k-points): from 26 s (bands at 45 k-points) to 37 s (bands at 75 k-points) on 16 vCPUs (AMD EPYC), summing to 93 s.", "Our DFT code, HSE06 single point with band energies (48 atoms, 12 k-points, bands at 4 k-points): 3.1 min on 32 vCPUs (AMD EPYC).", "Our DFT code, r²SCAN single point with band energies (48 atoms, 36 k-points, bands at 4 k-points): 13 s on 16 vCPUs (AMD EPYC).", "Our DFT code, r²SCAN DFPT Γ-point phonons, permittivity and Born charges with their ground state (48 atoms, 18 k-points, further k-points of its own for the field's response): 2.3 min on 16 vCPUs (AMD EPYC).", "pydefect, finite-size charge corrections, 7 runs: 2 to 3 s each on 4 vCPUs, summing to 18 s.", "Its runs, timed or not, include those on the perfect crystal, and any on an element, but not those behind its hull of competing phases."]}}